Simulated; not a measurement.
{"formula": "Sr2MnTiO6", "space_group": "Fm-3m", "property": "electronic permittivity and Born charges", "method": {"name": "HSE06 perturbation theory, with the ions held, on the structure from r²SCAN+U (U = 1.7 eV on Mn and 1.4 eV on Ti), in its magnetic order and averaged over that order's domains", "program": "dft", "known_error": "In our tests of HSE06 on 15 magnetic insulators, beside four in which it gave no value or didn't finish, the electronic permittivity was typically 6% from the measured one, and no crystal's mean error was much over 10%, except in two compounds of Eu, whose values were 20 and 51% too high."}, "notes": ["The indices and the reflectance, at normal incidence, hold well below the gap and above the vibrations, and the polarisability is by Clausius and Mossotti's relation.", "Tensors have x along a and y in the plane of a and b, and a Born tensor is that of the atom at its site's listed position, with a row for each direction of the field.", "The structure's stability wasn't tested in HSE06.", "The remaining notes are on the crystal's structure and ground state.", "In our tests on oxides, the gap in r²SCAN with a U missed measured ones by 0.5 eV on average, and was about as often too wide as too narrow.", "r²SCAN+U can choose the wrong magnetic order, or give one to a crystal that really has none."], "caution": "The crystal's structure or ground state is in some doubt; see the notes after the results.", "values": {"electronic_permittivity": 5.79, "refractive_index": 2.41, "principal_refractive_indices": [2.406, 2.406, 2.406], "birefringence": 0.0, "reflectance_below_the_gap": 0.17, "electronic_polarisability_Å3_per_formula_unit": 16.8, "electronic_permittivity_tensor": [[5.79, 0, 0], [0, 5.79, 0], [0, 0, 5.79]], "born_charges_e": [{"site": "Sr", "mean": 2.53}, {"site": "Mn", "mean": 5.71}, {"site": "Ti", "mean": 7.61}, {"site": "O", "mean": -3.06, "tensor": [[-5.68, 0, 0], [0, -1.75, 0], [0, 0, -1.75]]}]}, "structure": {"cell": {"a": 7.702}, "sites": [["Sr", "8c", 0.25, 0.25, 0.25], ["Mn", "4a", 0, 0, 0], ["Ti", "4b", 0.5, 0.5, 0.5], ["O", "24e", 0.2465, 0, 0]], "relaxed_in": "r²SCAN+U (U = 1.7 eV on Mn and 1.4 eV on Ti)", "starting_structure": "a calculated one from the Materials Project"}, "ground_state": {"method": "r²SCAN+U", "program": "dft", "energy_above_hull_meV_per_atom": 0, "magnetic_order": "antiferromagnetic"}, "notes_on_the_results": {"notes": ["The remaining notes are on the crystal's structure and ground state.", "In rougher runs, whose k-points may differ, another magnetic order lies only 1.3 meV per Mn above the one that is given, and has a gap in r²SCAN+U that is about 0.5 eV wider."]}, "run_times": {"this_property": ["HSE06 single point (20 atoms, 36 k-points, spin-polarised): 26 s on 16 vCPUs (AMD EPYC).", "HSE06 DFPT permittivity and Born charges with their ground state (20 atoms, 36 k-points, further k-points of its own for the field's response, spin-polarised): 6.0 min on 32 vCPUs (AMD EPYC).", "Together these used 3.3 vCPU-hours."]}}